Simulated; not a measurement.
{"formula": "Mg2ZrNi", "space_group": "P4mm", "property": "electric field gradients and quadrupole couplings", "method": {"name": "r²SCAN", "program": "our DFT code", "known_error": "In our tests on 74 crystals, none a known magnet or with a U, 83 quadrupole couplings lay typically 10% from the measured ones, but small ones can be far off, and in four salts with nearly degenerate d orbitals Fe's Mössbauer splittings were mostly 1.6 to 3 times too large."}, "notes": ["The gradients are for atoms at rest. Vzz is the tensor's principal value of largest size. A coupling is the size of eQVzz/h, for the isotope's tabulated quadrupole moment Q (Stone, IAEA, INDC(NDS)-0833, 2021). A site's number counts its element's sites in the structure's order.", "The gradient at Ni is less sure than the known error says. In our repeats of gradients over 0.3 × 10²¹ V/m² that passed our other checks, our DFT code's and VASP's sizes differed by over a quarter at 17 of 48 sites of Ni and 12 of 44 of Ir, against 4% of all others.", "The gradients are those of the magnetic state, whose order, uneven filling of the orbitals or slight distortion can give a site a gradient or an asymmetry that the structure's symmetry forbids. Where it makes a site's atoms differ, the largest is given. An NQR line leaves out the hyperfine field of that order, which would split it."], "caution": "Some of these results are doubtful; see the notes after them.", "values": {"sites": {"Mg1": {"Vzz_1e21_V_per_m2": 0.15, "asymmetry": 0.0, "Vzz_axis": "along c", "isotope": "25Mg", "quadrupole_coupling_size_MHz": 0.713, "highest_NQR_line_MHz": 0.214}, "Mg2": {"Vzz_1e21_V_per_m2": -0.24, "asymmetry": 0.0, "Vzz_axis": "along c", "isotope": "25Mg", "quadrupole_coupling_size_MHz": 1.16, "highest_NQR_line_MHz": 0.349}, "Zr": {"Vzz_1e21_V_per_m2": 1.02, "asymmetry": 0.0, "isotope": "91Zr", "quadrupole_coupling_size_MHz": 4.33, "highest_NQR_line_MHz": 1.3}, "Ni": {"Vzz_1e21_V_per_m2": -0.75, "asymmetry": 0.0, "isotope": "61Ni", "quadrupole_coupling_size_MHz": 2.92, "highest_NQR_line_MHz": 1.46}}}, "structure": {"cell": {"a": 3.108, "c": 7.824}, "sites": [["Mg", "1a", 0, 0, 0], ["Mg", "1b", 0.5, 0.5, 0.2941], ["Zr", "1a", 0, 0, 0.6006], ["Ni", "1b", 0.5, 0.5, 0.7961]], "relaxed_in": "r²SCAN", "starting_structure": "a calculated one from the Alexandria database"}, "ground_state": {"method": "r²SCAN", "program": "our DFT code", "energy_above_hull_meV_per_atom": 109, "magnetic_order": "ferromagnetic", "kind_of_order_is_decided_in_this_method": false}, "notes_on_the_results": {"notes": ["At Zr and Ni, a coarser mesh of k-points may change the gradient by up to a quarter, or by 0.04 × 10²¹ V/m² where it is small.", "The remaining notes are on the crystal's structure and ground state.", "The magnetic order is undecided, since the lowest states are too close to rank with confidence. DFT often gives a metal weak moments that the real one lacks, so this one's may not be real."]}, "run_times": {"this_property": ["Our DFT code, r²SCAN single point with electric field gradients, 2 runs (4 atoms, spin-polarised): 37 s (5,054 k-points) and 80 s (12,960 k-points) on 16 vCPUs (AMD EPYC)."]}}